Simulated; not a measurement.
{"formula": "CaMg2RuH8", "space_group": "P-3m1", "property": "effective masses", "method": {"name": "r²SCAN without spin–orbit coupling or phonons, as the bare bands' conductivity masses, averaged over each edge's carriers at 300 K", "program": "The DFT code and BoltzTraP2 26.3.1", "known_error": "We have no test on the edges of a gap that may lie between d levels, whose masses depend strongly on the functional."}, "notes": ["A carrier's mass is the harmonic mean over directions.", "The distance to the next band is the least at one k-point, among the states within 0.1 eV of the edge.", "Values are capped at 50 mₑ. A heavier mass is only rough, and the interpolation's noise can make it far too light.", "The remaining notes are on the crystal's structure and ground state.", "The gap in r²SCAN is typically 20 to 30% too narrow, by our tests."], "caution": "Some of these results are doubtful; see the notes after them.", "structure": {"cell": {"a": 4.582, "c": 6.276}, "sites": [["Ca", "1a", 0, 0, 0], ["Mg", "2d", "1/3", "2/3", 0.3644], ["Ru", "1b", 0, 0, 0.5], ["H", "2d", "1/3", "2/3", 0.0643], ["H", "6i", 0.1683, 0.8317, 0.6613]], "relaxed_in": "r²SCAN", "starting_structure": "a calculated one, made by putting other elements into a structure from the Materials Project or the Crystallography Open Database and relaxing it with the learned potential PET-OMat"}, "values": {"electron_mass_mₑ": 0.69, "electron_masses_by_direction_mₑ": {"in the ab plane": 0.74, "along c": 0.6}, "electron_density_of_states_mass_mₑ": 1.5, "effective_density_of_conduction_states_at_300_K_per_cm3": 4.4e+19, "conduction_bottom_at": "M", "distance_to_the_next_conduction_band_eV": 1.21, "hole_mass_mₑ": 1.1, "hole_masses_by_direction_mₑ": {"in the ab plane": 0.76, "along c": "over 50"}, "hole_density_of_states_mass_mₑ": 2.8, "effective_density_of_valence_states_at_300_K_per_cm3": 1.2e+20, "valence_top_at": "A", "distance_to_the_next_valence_band_eV": 0.78}, "ground_state": {"method": "r²SCAN", "program": "dft", "energy_above_hull_meV_per_atom": 20, "magnetic_order": "none"}, "notes_on_the_results": {"notes": ["Holes, whose edge lies at A: 0.76 mₑ in the ab plane and 60 along c, with a harmonic mean of 1.13. Their density-of-states mass, with all bands and valleys, is 2.83 mₑ. At the edge's own wavevector, the next band lies 1.10 eV lower. Among the states within 0.1 eV of the edge, that vertical distance falls to about 0.78 eV.", "HSE06 puts the valence top at Γ, so the holes' masses may differ from these."]}, "run_times": {"this_property": ["r²SCAN single point with band energies, 2 runs (12 atoms, 100 k-points): 6 s (bands at 1 k-point) and 8 s (bands at 62 k-points) on 4 vCPUs (Intel Xeon).", "r²SCAN single point with band energies, 4 runs (12 atoms, 100 k-points): from 3 s (bands at 217 k-points) to 5 s (bands at 320 k-points) on 16 vCPUs, summing to 18 s.", "BoltzTraP2, band interpolation and Boltzmann transport (12 atoms, 2 bands, 488 irreducible k-points): 7 s on 4 vCPUs (AMD EPYC).", "Together these used 6.2 vCPU-minutes."]}}